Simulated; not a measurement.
{"formula": "RbIn5S8", "space_group": "C2/m", "property": "point defect", "of": {"defect": "Mn on In's site", "site": ["In", "4i", 0.1484, 0, 0.4224]}, "method": {"name": "HSE06 supercell at one k-point, with the atoms held where r²SCAN left them after a search in PBEsol, and corrected for its size", "program": "VASP 6.6.1, with our DFT code for the band gap and the permittivities, and pydefect 0.10.1 for the correction", "known_error": "Twelve levels of V to Ni in five semiconductors, none an oxide or halide, lay 0.2 eV too near the valence band on average and up to 0.75."}, "notes": ["Where Mn has a partly filled d or f shell, its levels are less sure, since its structures and spins come from semilocal functionals, and a hybrid too can misplace such a shell.", "Only the nearest neighbours are listed, so longer bonds may be left out.", "The remaining notes are on the crystal's structure and ground state.", "The gap in r²SCAN is typically 20 to 30% too narrow, by our tests."], "structure": {"cell": {"a": 19.122, "b": 3.883, "c": 9.346, "beta": 103.11}, "sites": [["Rb", "2a", 0, 0, 0], ["In", "2d", 0, 0.5, 0.5], ["In", "4i", 0.1484, 0, 0.4224], ["In", "4i", 0.2111, 0, 0.8389], ["S", "4i", 0.0837, 0, 0.6313], ["S", "4i", 0.2634, 0, 0.3469], ["S", "4i", 0.3345, 0, 0.0209], ["S", "4i", 0.4264, 0, 0.705]], "relaxed_in": "r²SCAN", "starting_structure": "a calculated one from the Materials Project"}, "values": {"host_band_gap_eV": 2.33, "stable_charges": [3, 0, -1], "transition_levels": [{"charges": "+3/0", "above_valence_band_eV": 0.66, "below_conduction_band_eV": 1.67}, {"charges": "0/-1", "above_valence_band_eV": 0.94, "below_conduction_band_eV": 1.39}]}, "ground_state": {"method": "r²SCAN", "program": "our DFT code", "energy_above_hull_meV_per_atom": 0, "magnetic_order": "none"}, "notes_on_the_results": {"notes": ["Charges from +5 to −2 were calculated, in a supercell of 56 atoms whose images lie 11.2 Å apart. There, at one mean-value k-point, away from Γ, VASP relaxed 49 defect structures with PBEsol, and then, with r²SCAN, the best at each charge that the defect held. A relaxation stops, often at its first step in the second functional, once it is predicted to gain under 4 meV more in the first or 8 meV in the second, and that gain is counted. One that runs out of steps may have up to 50 meV left. The size correction (after Kumagai and Oba) uses a static permittivity of 16 to 29 by axis. Of three sites it is on the one that is lowest at a charge of +4, by 0.03 and 0.07 eV in PBEsol. Its other charges were started only there, and on another site its levels may differ.", "VASP then ran HSE06 on eight of the defect's structures and on the perfect cell, with the atoms held. Those are the states that were stable in r²SCAN or might become so, with any other spin that lay lowest in PBEsol but that neither of the two could hold, and the hybrid hasn't tested any other charge. The valence-band top is the perfect cell's highest level, moved by r²SCAN's step from its k-point to the true top, and the gap of 2.3 eV is HSE06's by our DFT code.", "As the Fermi level rises through the gap, the defect's charge goes from +3 to 0, then −1. (+3/0) lies 0.66 eV above the valence-band top and 1.67 eV below the conduction-band bottom. It takes more than one electron at once (negative U), and there the charge +2 lies 0.87 eV higher and +1 lies 0.17 eV higher. (0/−1) lies 0.94 eV above the valence-band top and 1.39 eV below the conduction-band bottom.", "Counting from the valence-band top, the study from r²SCAN's energies, in the same gap, has (+3/+1) at 0.62 eV; (+1/0) at 0.89 eV; (0/−1) at 1.30 eV.", "At a charge of +3, with three unpaired electrons and 84% of the atoms' spin on one Mn, it has 6 S at 2.31 to 2.49 Å, where In had 4 S at 2.46 to 2.54 Å, and lies 0.5 Å off the site, and one S atom has moved 1.3 Å towards the defect's site, and two S have formed a bond of 2.03 Å. At a charge of 0, with four unpaired electrons and 91% of the atoms' spin on one Mn, it has 5 S at 2.36 to 2.56 Å, where In had 4 S at 2.46 to 2.54 Å, and lies 0.3 Å off the site. At a charge of −1, with five unpaired electrons and 97% of the atoms' spin on one Mn, it has 4 S at 2.44 to 2.54 Å, where In had 4 S at 2.46 to 2.54 Å.", "In HSE06 some of the charge is in a band at a charge of −2, so that state is left out."]}, "run_times": {"this_property": ["Our DFT code, r²SCAN single point (14 atoms, 24 k-points): 11 s on 4 vCPUs (Intel Xeon).", "Our DFT code, HSE06 single point with band energies (14 atoms, 36 k-points, bands at 3 k-points): 2.3 min on 16 vCPUs (Intel Xeon).", "Our DFT code, r²SCAN single point with band energies (14 atoms, 60 k-points, bands at 4 k-points): 16 s on 4 vCPUs (Intel Xeon).", "Our DFT code, r²SCAN DFPT Γ-point phonons, permittivity and Born charges with their ground state (14 atoms, 60 k-points, further k-points of its own for the field's response): 54 s on 16 vCPUs (AMD EPYC).", "Our DFT code, r²SCAN DFPT Γ-point phonons with their ground state (14 atoms, 192 k-points): 65 s on 16 vCPUs (AMD EPYC).", "pydefect, finite-size charge corrections, 61 runs: 2 to 3 s each on 4 vCPUs, summing to 2.2 min.", "Its runs, timed or not, include those on the perfect crystal, and the semilocal search for the defect's structures."]}}